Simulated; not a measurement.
{"material": "Pd₃B on 4H-SiC(000-1)", "family": "contacts to silicon carbide", "design": {"semiconductor": "4H-SiC", "face": "(000-1)", "contact": "Pd3B"}, "name": "Pd₃B on 4H-SiC(000-1)", "semiconductor": "4H-SiC", "semiconductor_face": "(000-1)", "contact": "Pd3B", "contact_structure": "relaxed from COD 1511295", "contact_space_group": "Pnma", "spin": "none, so any magnetic order is left out", "terminating_element": null, "segregated_element": null, "method": "Periodic cells of alternating semiconductor and contact, each with two interfaces and its own orientation of the contact, which takes the strain. The learned potential PET-MAD chose each cell's endings and arrangement. Our DFT code then relaxed all but the semiconductor's middle in r²SCAN (PAW, 480 eV). A barrier joins r²SCAN's Fermi level to the bulk's HSE06 band edges through the electrostatic potential in that middle, with spin–orbit coupling in the valence edge. It is the named face's, and the interface energy is the mean of that face's and the opposite one's. The interface energy is against the bulk semiconductor and the strained contact, whose strain energy is the learned potential's, at the chemical potentials given, which are in the middle of any range that is left free, and against the pure element for any added atoms. That with no reservoir has each cell at the potentials that favour it least, of those that the two crystals allow. A relaxation has settled once its forces are under 0.12 eV/Å and the next step promises under 0.03 eV, or once they are under 0.35 eV/Å and two steps have gained under 0.03 eV.", "check_against_measurements": {"summary": "This method failed its comparison with measurements on such contacts. Against 8 published barriers of cleanly laid or reacted contacts on bare 6H-SiC, it was 0.39 eV off (root mean square), and 0.18 eV too high on average. Seven more, on oxygen-covered 3C-SiC, were 0.71 eV too low. Over all 15, the difference between two contacts was 0.51 eV off, which is worse than the 0.41 eV of predicting none, and had the right sign in only 12 of 23 pairs that differ by 0.2 eV or more. Most compounds, and interface energies, are unchecked. The calculated gaps are 0.11 to 0.14 eV under the measured ones in Hara's thesis (Kyoto University). So these values are this method's, and aren't known to be a real contact's.", "properties": {}}, "notes": ["on this polar face the barrier is rough, as the potential's slope in the semiconductor's middle is followed in a straight line to the face", "every interface is clean and at 0 K; the search lets the outer 3 to 4 Å of each crystal mix, which for a reactive metal can take up most or all of the contact, as that may be only 11 Å thick", "the search is short and can miss the lowest arrangement, and the barriers have no image lowering or band bending", "the k-mesh is shifted to leave out the zone's centre, so states at a band's very edge aren't sampled; a negative barrier means that the Fermi level lies in the band, and its size is rough", "VASP supplied the band edges' small steps from the k-mesh to the true extrema, and the spin–orbit shift", "the search could add or remove outer atoms, so the element that meets the contact needn't be the one that usually ends this face"], "electron_barrier_eV": 1.36, "hole_barrier_eV": 1.78, "hse06_band_gap_eV": 3.14, "interface_energy_J_per_m2": 1.19, "interface_energy_with_no_reservoir_J_per_m2": 1.73, "values_are": "means over the cells", "cells_without_a_result": 0, "barrier_standard_error_eV": 0.19, "barrier_standard_error_is": "from the 0.27 eV by which such a contact's cells usually scatter", "chemical_potentials_against_the_elements_eV": {"Si": -0.36, "C": -0.36, "Pd": -0.18, "B": -0.55}, "cells": [{"contact_face": "(011)", "contact_strains_percent": [2.0, -2.9], "area_angstrom2": 49.2, "formula": "C48B12Pd41Si55", "electron_barrier_eV": 1.3, "hole_barrier_eV": 1.84, "interface_energy_J_per_m2": 1.23, "rough_electron_barrier_at_the_opposite_face_eV": 1.44, "k_mesh": [6, 4, 1], "largest_force_eV_per_angstrom": 0.03, "relaxation_settled": true, "thickest_mixed_layer_angstrom": 0.3, "contact_atoms": 53, "contact_atoms_over_3.6_angstrom_from_the_semiconductors": 35, "structure_from_the_learned_potential": {"lattice_angstrom": [[4.614, 2.664, 0.0], [-4.614, 7.991, 0.0], [-3.244, 1.688, 36.577]], "species": ["B", "B", "Pd", "Pd", "Pd", "Pd", "B", "B", "Pd", "Pd", "Pd", "Pd", "Pd", "Si", "Pd", "Pd", "Si", "Si", "Si", "Si", "Si", "Si", "C", "C", "C", "C", "C", "C", "Si", "Si", "Si", "Si", "Si", "Si", "C", "C", "C", "C", "C", "C", "Si", "Si", "Si", "Si", "Si", "Si", "C", "C", "C", "C", "C", "C", "Si", "Si", "Si", "Si", "Si", "Si", "C", "C", "C", "C", "C", "C", "Si", "Si", "Si", "Si", "Si", "Si", "C", "C", "C", "C", "C", "C", "Si", "Si", "Si", "Si", "Si", "Si", "C", "C", "C", "C", "C", "C", "Si", "Si", "Si", "Si", "Si", "Si", "C", "C", "C", "C", "C", "C", "Si", "Si", "Si", "Si", "Si", "Si", "C", "C", "C", "C", "C", "C", "Si", "Si", "Si", "Si", "Si", "Si", "Pd", "Pd", "Pd", "Pd", "Pd", "Pd", "B", "B", "Pd", "Pd", "Pd", "Pd", "B", "B", "Pd", "Pd", "Pd", "Pd", "Pd", "Pd", "Pd", "Pd", "B", "B", "Pd", "Pd", "Pd", "Pd", "B", "B", "Pd", "Pd", "Pd", "Pd", "Pd", "Pd", "Pd", "Pd"], "cartesian_positions_angstrom": [[-3.449, 7.416, -15.982], [-0.012, 4.383, -15.584], [-0.043, 2.215, -15.233], [-1.764, 6.355, -15.234], [-0.563, 10.192, -14.663], [0.914, 6.023, -14.602], [-0.614, 7.839, -14.233], [2.733, 4.981, -13.998], [-2.705, 8.484, -13.824], [-0.909, 4.213, -13.557], [1.134, 8.464, -12.894], [1.662, 3.041, -12.828], [-0.514, 1.497, -12.513], [-0.988, 9.589, -12.468], [-1.011, 6.817, -12.376], [1.665, 5.734, -12.105], [1.504, 8.023, -10.485], [1.528, 2.687, -10.475], [-0.008, 5.33, -10.405], [-1.518, 8.047, -10.368], [4.563, 2.671, -10.376], [-1.474, 2.593, -10.36], [-1.556, 6.224, -9.816], [1.522, 0.901, -9.814], [1.548, 6.236, -9.795], [0.002, 3.564, -9.786], [0.016, 8.889, -9.71], [3.048, 3.526, -9.692], [1.535, 0.896, -7.89], [-1.541, 6.22, -7.886], [0.003, 3.558, -7.879], [1.542, 6.216, -7.888], [0.008, 8.883, -7.846], [3.066, 3.543, -7.834], [-1.541, 4.444, -7.27], [0.002, 7.097, -7.265], [-3.068, 7.112, -7.255], [0.001, 1.782, -7.255], [1.532, 4.449, -7.248], [-1.543, 9.758, -7.236], [-1.541, 9.765, -5.346], [0.003, 1.779, -5.354], [0.002, 7.102, -5.358], [-3.071, 7.108, -5.353], [1.534, 4.445, -5.351], [-1.539, 4.443, -5.359], [0.003, 8.879, -4.727], [1.536, 0.889, -4.718], [1.538, 6.219, -4.724], [-1.536, 6.216, -4.726], [3.075, 3.555, -4.725], [-0.003, 3.555, -4.725], [0.0, 8.879, -2.832], [1.538, 0.888, -2.832], [1.538, 6.215, -2.832], [-1.538, 6.215, -2.832], [3.076, 3.552, -2.832], [0.0, 3.552, -2.832], [-3.076, 5.327, -2.209], [-1.538, 7.991, -2.209], [-1.538, 2.664, -2.209], [0.0, 5.327, -2.209], [0.0, 0.0, -2.209], [1.538, 2.664, -2.209], [-3.076, 5.327, -0.315], [-1.538, 7.991, -0.315], [-1.538, 2.664, -0.315], [0.0, 5.327, -0.315], [0.0, 0.0, -0.315], [1.538, 2.664, -0.315], [0.0, 8.879, 0.315], [1.538, 0.888, 0.315], [1.538, 6.215, 0.315], [-1.538, 6.215, 0.315], [3.076, 3.552, 0.315], [0.0, 3.552, 0.315], [0.0, 8.879, 2.203], [1.538, 0.888, 2.203], [1.538, 6.215, 2.203], [-1.538, 6.215, 2.203], [3.076, 3.552, 2.203], [0.0, 3.552, 2.203], [-1.538, 9.767, 2.826], [0.0, 1.776, 2.826], [0.0, 7.103, 2.826], [-3.076, 7.103, 2.826], [1.538, 4.44, 2.826], [-1.538, 4.44, 2.826], [-1.54, 9.762, 4.719], [0.004, 1.779, 4.721], [0.001, 7.104, 4.719], [-3.08, 7.107, 4.723], [1.537, 4.438, 4.714], [-1.534, 4.437, 4.715], [-0.002, 8.879, 5.367], [1.535, 0.892, 5.377], [1.543, 6.214, 5.348], [-1.542, 6.212, 5.339], [3.076, 3.547, 5.334], [0.005, 3.553, 5.369], [3.076, 3.543, 7.204], [-1.544, 6.205, 7.216], [1.544, 6.21, 7.232], [-0.007, 8.874, 7.262], [0.009, 3.56, 7.267], [1.531, 0.897, 7.278], [-1.528, 2.647, 7.841], [-1.555, 7.973, 7.856], [0.003, 5.34, 7.854], [-3.074, 5.319, 7.866], [-0.009, 0.003, 7.884], [1.546, 2.681, 7.905], [3.136, 4.989, 9.693], [-1.476, 7.613, 9.703], [-0.103, 5.714, 9.713], [4.364, 2.839, 9.759], [1.42, 7.811, 9.754], [1.839, 2.883, 9.786], [-1.448, 4.206, 11.025], [-1.49, 9.335, 11.162], [-3.371, 7.051, 11.151], [0.332, 1.977, 11.342], [1.345, 4.792, 11.311], [-0.863, 6.641, 12.35], [-1.429, 2.684, 12.7], [-0.28, 8.607, 12.819], [2.972, 3.292, 13.056], [1.606, 7.699, 13.071], [-0.254, 4.168, 13.561], [-2.208, 8.609, 13.757], [-2.191, 6.535, 14.31], [1.432, 3.4, 14.567], [2.087, 5.423, 14.46], [0.31, 9.672, 14.456], [0.148, 1.77, 14.956], [-0.24, 6.893, 15.078], [2.75, 2.592, 15.934], [-2.274, 5.117, 15.914], [-2.529, 7.872, 16.471], [0.386, 4.31, 16.365], [0.998, 6.334, 16.791], [0.048, 0.427, 16.689], [2.913, 5.232, 17.089], [-0.021, 8.851, 17.17], [-0.724, 6.246, 18.015], [0.908, 1.938, 17.87], [-0.766, 4.033, 18.267], [-1.794, 8.88, 18.357], [3.473, 2.9, 18.64], [1.809, 7.231, 18.645], [-3.04, 7.346, 19.2], [1.105, 4.534, 19.173], [-0.471, 8.247, 20.005], [-0.945, 2.782, 20.015], [-1.168, 5.532, 20.86], [1.694, 1.84, 20.465]]}, "structure_relaxed_in_r2scan": {"lattice_angstrom": [[4.614, 2.664, 0.0], [-4.614, 7.991, 0.0], [-3.239, 1.741, 36.522]], "species": ["B", "B", "Pd", "Pd", "Pd", "Pd", "B", "B", "Pd", "Pd", "Pd", "Pd", "Pd", "Si", "Pd", "Pd", "Si", "Si", "Si", "Si", "Si", "Si", "C", "C", "C", "C", "C", "C", "Si", "Si", "Si", "Si", "Si", "Si", "C", "C", "C", "C", "C", "C", "Si", "Si", "Si", "Si", "Si", "Si", "C", "C", "C", "C", "C", "C", "Si", "Si", "Si", "Si", "Si", "Si", "C", "C", "C", "C", "C", "C", "Si", "Si", "Si", "Si", "Si", "Si", "C", "C", "C", "C", "C", "C", "Si", "Si", "Si", "Si", "Si", "Si", "C", "C", "C", "C", "C", "C", "Si", "Si", "Si", "Si", "Si", "Si", "C", "C", "C", "C", "C", "C", "Si", "Si", "Si", "Si", "Si", "Si", "C", "C", "C", "C", "C", "C", "Si", "Si", "Si", "Si", "Si", "Si", "Pd", "Pd", "Pd", "Pd", "Pd", "Pd", "B", "B", "Pd", "Pd", "Pd", "Pd", "B", "B", "Pd", "Pd", "Pd", "Pd", "Pd", "Pd", "Pd", "Pd", "B", "B", "Pd", "Pd", "Pd", "Pd", "B", "B", "Pd", "Pd", "Pd", "Pd", "Pd", "Pd", "Pd", "Pd"], "cartesian_positions_angstrom": [[-3.487, 7.469, -15.855], [0.025, 4.292, -15.644], [-0.023, 2.141, -15.258], [-1.749, 6.39, -15.283], [-0.648, 10.126, -14.619], [0.887, 5.937, -14.589], [-0.643, 7.834, -14.2], [2.71, 4.905, -13.99], [-2.792, 8.438, -13.847], [-0.989, 4.144, -13.671], [1.12, 8.398, -12.943], [1.69, 3.044, -12.867], [-0.48, 1.498, -12.505], [-1.047, 9.518, -12.42], [-1.038, 6.754, -12.399], [1.655, 5.701, -12.098], [1.506, 8.041, -10.495], [1.527, 2.694, -10.491], [-0.006, 5.339, -10.39], [-1.516, 8.079, -10.383], [4.567, 2.681, -10.379], [-1.467, 2.595, -10.374], [-1.554, 6.243, -9.816], [1.522, 0.912, -9.794], [1.555, 6.25, -9.802], [0.004, 3.572, -9.774], [0.026, 8.902, -9.704], [3.046, 3.53, -9.686], [1.538, 0.898, -7.887], [-1.538, 6.228, -7.889], [0.006, 3.562, -7.876], [1.548, 6.221, -7.892], [0.016, 8.887, -7.85], [3.068, 3.545, -7.836], [-1.537, 4.451, -7.263], [0.007, 7.1, -7.259], [-3.064, 7.116, -7.243], [0.002, 1.785, -7.246], [1.535, 4.454, -7.242], [-1.536, 9.761, -7.23], [-1.539, 9.765, -5.346], [0.003, 1.781, -5.352], [0.003, 7.102, -5.358], [-3.07, 7.11, -5.351], [1.536, 4.447, -5.351], [-1.538, 4.445, -5.359], [0.004, 8.879, -4.722], [1.537, 0.89, -4.714], [1.541, 6.221, -4.721], [-1.535, 6.218, -4.722], [3.076, 3.555, -4.721], [-0.001, 3.556, -4.721], [0.0, 8.879, -2.832], [1.538, 0.888, -2.832], [1.538, 6.215, -2.832], [-1.538, 6.215, -2.832], [3.076, 3.552, -2.832], [0.0, 3.552, -2.832], [-3.076, 5.327, -2.209], [-1.538, 7.991, -2.209], [-1.538, 2.664, -2.209], [0.0, 5.327, -2.209], [0.0, 0.0, -2.209], [1.538, 2.664, -2.209], [-3.076, 5.327, -0.315], [-1.538, 7.991, -0.315], [-1.538, 2.664, -0.315], [0.0, 5.327, -0.315], [0.0, 0.0, -0.315], [1.538, 2.664, -0.315], [0.0, 8.879, 0.315], [1.538, 0.888, 0.315], [1.538, 6.215, 0.315], [-1.538, 6.215, 0.315], [3.076, 3.552, 0.315], [0.0, 3.552, 0.315], [0.0, 8.879, 2.203], [1.538, 0.888, 2.203], [1.538, 6.215, 2.203], [-1.538, 6.215, 2.203], [3.076, 3.552, 2.203], [0.0, 3.552, 2.203], [-1.538, 9.767, 2.826], [0.0, 1.776, 2.826], [0.0, 7.103, 2.826], [-3.076, 7.103, 2.826], [1.538, 4.44, 2.826], [-1.538, 4.44, 2.826], [-1.545, 9.757, 4.722], [-0.001, 1.774, 4.723], [-0.001, 7.102, 4.722], [-3.086, 7.103, 4.724], [1.53, 4.436, 4.72], [-1.541, 4.43, 4.718], [-0.007, 8.876, 5.367], [1.53, 0.886, 5.372], [1.535, 6.211, 5.358], [-1.545, 6.207, 5.328], [3.07, 3.542, 5.33], [-0.003, 3.548, 5.365], [3.065, 3.539, 7.2], [-1.55, 6.206, 7.197], [1.528, 6.204, 7.252], [-0.015, 8.873, 7.267], [-0.006, 3.548, 7.267], [1.523, 0.885, 7.279], [-1.544, 2.639, 7.844], [-1.557, 7.967, 7.851], [-0.015, 5.329, 7.856], [-3.088, 5.319, 7.866], [-0.021, -0.001, 7.882], [1.534, 2.671, 7.89], [3.079, 4.945, 9.691], [-1.511, 7.572, 9.703], [-0.245, 5.589, 9.723], [4.318, 2.834, 9.753], [1.769, 8.103, 9.741], [1.81, 2.865, 9.771], [-1.506, 4.092, 11.087], [-1.521, 9.325, 11.159], [-3.439, 7.147, 11.252], [0.317, 1.946, 11.353], [1.25, 4.737, 11.289], [-0.861, 6.664, 12.35], [-1.295, 2.645, 12.771], [-0.256, 8.644, 12.79], [3.001, 3.266, 13.042], [1.602, 7.711, 13.093], [-0.29, 4.25, 13.634], [-2.166, 8.621, 13.789], [-2.127, 6.541, 14.26], [1.429, 3.405, 14.501], [2.098, 5.415, 14.424], [0.344, 9.701, 14.438], [0.132, 1.811, 14.929], [-0.192, 6.936, 15.084], [2.745, 2.619, 15.888], [-2.224, 5.137, 15.886], [-2.506, 7.897, 16.463], [0.438, 4.326, 16.386], [1.028, 6.365, 16.775], [0.052, 0.432, 16.666], [2.946, 5.277, 17.057], [0.014, 8.885, 17.127], [-0.707, 6.27, 17.999], [0.937, 1.931, 17.863], [-0.75, 4.099, 18.247], [-1.761, 8.875, 18.312], [3.465, 2.92, 18.561], [1.814, 7.265, 18.606], [-3.064, 7.384, 19.18], [1.157, 4.548, 19.147], [-0.493, 8.267, 19.988], [-0.894, 2.779, 19.936], [-1.14, 5.535, 20.782], [1.751, 1.881, 20.477]]}}, {"contact_face": "(010)", "contact_strains_percent": [-2.9, -5.0], "area_angstrom2": 49.2, "formula": "C48B16Pd54Si54", "electron_barrier_eV": 1.42, "hole_barrier_eV": 1.72, "interface_energy_J_per_m2": 1.14, "rough_electron_barrier_at_the_opposite_face_eV": 1.1, "k_mesh": [6, 4, 1], "largest_force_eV_per_angstrom": 0.045, "relaxation_settled": true, "thickest_mixed_layer_angstrom": 0.0, "contact_atoms": 70, "contact_atoms_over_3.6_angstrom_from_the_semiconductors": 56, "structure_from_the_learned_potential": {"lattice_angstrom": [[4.614, 2.664, 0.0], [-4.614, 7.991, 0.0], [3.88, -1.331, 40.351]], "species": ["B", "B", "Pd", "Pd", "B", "B", "Pd", "Pd", "Pd", "Pd", "Pd", "Pd", "Pd", "Pd", "Si", "Si", "Si", "Si", "Si", "Si", "C", "C", "C", "C", "C", "C", "Si", "Si", "Si", "Si", "Si", "Si", "C", "C", "C", "C", "C", "C", "Si", "Si", "Si", "Si", "Si", "Si", "C", "C", "C", "C", "C", "C", "Si", "Si", "Si", "Si", "Si", "Si", "C", "C", "C", "C", "C", "C", "Si", "Si", "Si", "Si", "Si", "Si", "C", "C", "C", "C", "C", "C", "Si", "Si", "Si", "Si", "Si", "Si", "C", "C", "C", "C", "C", "C", "Si", "Si", "Si", "Si", "Si", "Si", "C", "C", "C", "C", "C", "C", "Si", "Si", "Si", "Si", "Si", "Si", "C", "C", "C", "C", "C", "C", "Si", "Si", "Si", "Si", "Si", "Si", "Pd", "Pd", "Pd", "Pd", "Pd", "Pd", "Pd", "Pd", "Pd", "Pd", "B", "B", "B", "B", "Pd", "Pd", "Pd", "Pd", "Pd", "Pd", "Pd", "Pd", "Pd", "Pd", "Pd", "Pd", "Pd", "Pd", "B", "B", "B", "B", "Pd", "Pd", "Pd", "Pd", "Pd", "Pd", "Pd", "Pd", "B", "B", "Pd", "Pd", "B", "B", "Pd", "Pd", "Pd", "Pd", "Pd", "Pd", "Pd", "Pd", "Pd", "Pd"], "cartesian_positions_angstrom": [[0.182, 9.208, -14.439], [-2.705, 8.881, -14.434], [-2.853, 5.112, -14.314], [1.456, 2.976, -14.315], [-0.724, 5.176, -14.163], [2.578, 4.786, -14.155], [-1.003, 7.372, -14.308], [-0.273, 0.785, -14.307], [0.894, 5.465, -12.779], [-0.977, 3.382, -12.774], [0.063, 9.102, -12.317], [-2.861, 8.838, -12.31], [-1.691, 6.087, -12.056], [2.882, 3.497, -12.056], [0.039, 5.306, -10.459], [-1.54, 2.713, -10.458], [-1.538, 7.981, -10.41], [4.602, 2.673, -10.412], [1.525, 2.66, -10.36], [1.527, 7.986, -10.359], [0.007, 3.552, -9.777], [1.538, 6.225, -9.776], [-0.014, 8.877, -9.779], [-3.087, 8.872, -9.777], [3.079, 3.575, -9.742], [-1.518, 6.211, -9.741], [0.001, 3.555, -7.872], [1.539, 6.219, -7.871], [-0.004, 8.882, -7.86], [3.074, 3.562, -7.859], [-3.078, 8.878, -7.86], [-1.532, 6.212, -7.859], [-1.536, 4.439, -7.255], [1.537, 4.445, -7.256], [-3.077, 7.102, -7.261], [-1.542, 9.771, -7.261], [0.001, 7.108, -7.257], [0.002, 1.779, -7.257], [-1.539, 9.77, -5.351], [0.001, 1.779, -5.35], [0.002, 7.106, -5.35], [-3.076, 7.104, -5.351], [1.537, 4.443, -5.351], [-1.537, 4.44, -5.352], [-0.001, 8.881, -4.727], [1.538, 0.888, -4.727], [1.538, 6.218, -4.726], [-1.538, 6.217, -4.728], [3.076, 3.554, -4.728], [0.0, 3.553, -4.726], [0.0, 8.879, -2.832], [1.538, 0.888, -2.832], [1.538, 6.215, -2.832], [-1.538, 6.215, -2.832], [3.076, 3.552, -2.832], [0.0, 3.552, -2.832], [-3.076, 5.327, -2.209], [-1.538, 7.991, -2.209], [-1.538, 2.664, -2.209], [0.0, 5.327, -2.209], [0.0, 0.0, -2.209], [1.538, 2.664, -2.209], [-3.076, 5.327, -0.315], [-1.538, 7.991, -0.315], [-1.538, 2.664, -0.315], [0.0, 5.327, -0.315], [0.0, 0.0, -0.315], [1.538, 2.664, -0.315], [0.0, 8.879, 0.315], [1.538, 0.888, 0.315], [1.538, 6.215, 0.315], [-1.538, 6.215, 0.315], [3.076, 3.552, 0.315], [0.0, 3.552, 0.315], [0.0, 8.879, 2.203], [1.538, 0.888, 2.203], [1.538, 6.215, 2.203], [-1.538, 6.215, 2.203], [3.076, 3.552, 2.203], [0.0, 3.552, 2.203], [-1.538, 9.767, 2.826], [0.0, 1.776, 2.826], [0.0, 7.103, 2.826], [-3.076, 7.103, 2.826], [1.538, 4.44, 2.826], [-1.538, 4.44, 2.826], [-1.538, 9.767, 4.715], [0.0, 1.775, 4.715], [0.003, 7.099, 4.721], [-3.074, 7.101, 4.722], [1.537, 4.441, 4.722], [-1.539, 4.444, 4.721], [-0.006, 8.871, 5.347], [1.541, 0.887, 5.351], [1.545, 6.216, 5.368], [-1.533, 6.22, 5.368], [3.077, 3.554, 5.35], [-0.009, 3.55, 5.347], [-0.012, 3.546, 7.229], [-0.01, 8.869, 7.23], [1.532, 0.888, 7.238], [3.075, 3.543, 7.238], [-1.525, 6.226, 7.268], [1.557, 6.217, 7.268], [-0.008, 10.639, 7.829], [1.523, 2.662, 7.829], [0.016, 5.323, 7.855], [-3.07, 5.339, 7.857], [-1.529, 2.646, 7.917], [-1.547, 8.003, 7.918], [1.412, 3.016, 9.669], [-4.369, 7.705, 9.67], [0.269, 5.086, 9.711], [-3.15, 5.677, 9.713], [-1.812, 8.01, 9.841], [2.965, 5.079, 9.841], [1.575, 6.508, 11.078], [-1.264, 6.093, 11.08], [3.001, 2.051, 11.078], [0.208, 1.57, 11.08], [0.134, 8.43, 12.35], [-0.319, 3.885, 12.357], [2.415, 4.392, 12.45], [-2.673, 7.879, 12.454], [4.183, 2.774, 13.845], [1.421, 2.228, 13.849], [-0.727, 2.261, 13.854], [-3.035, 6.241, 13.848], [-1.477, 8.891, 13.856], [0.816, 4.9, 13.85], [1.899, 6.804, 13.878], [-0.844, 6.226, 13.88], [2.371, 4.489, 15.295], [0.067, 8.484, 15.281], [-0.305, 3.798, 15.284], [-2.612, 7.791, 15.298], [2.887, 2.129, 16.486], [0.577, 6.126, 16.494], [0.216, 1.426, 16.488], [-2.092, 5.419, 16.496], [1.116, 3.698, 17.919], [-1.196, 7.702, 17.916], [-1.612, 3.093, 17.916], [-3.923, 7.097, 17.919], [3.318, 3.667, 17.921], [1.0, 7.674, 17.92], [1.767, 1.029, 17.919], [-0.535, 5.009, 17.918], [0.218, 1.423, 19.353], [-2.084, 5.41, 19.342], [2.886, 2.129, 19.355], [0.575, 6.132, 19.343], [2.361, 4.5, 20.541], [0.071, 8.494, 20.56], [-0.29, 3.793, 20.562], [-2.605, 7.774, 20.541], [-0.725, 2.233, 21.956], [-3.035, 6.246, 22.014], [4.201, 2.821, 21.976], [1.901, 6.807, 21.954], [0.825, 4.889, 22.017], [-1.497, 8.897, 21.956], [1.474, 2.214, 21.978], [-0.837, 6.219, 21.953], [2.416, 4.413, 23.406], [0.013, 8.527, 23.422], [-0.29, 3.724, 23.424], [-2.651, 7.859, 23.404], [2.838, 2.088, 24.815], [0.656, 6.096, 24.442], [0.163, 1.394, 24.813], [-2.074, 5.495, 24.444]]}, "structure_relaxed_in_r2scan": {"lattice_angstrom": [[4.614, 2.664, 0.0], [-4.614, 7.991, 0.0], [3.896, -1.312, 40.35]], "species": ["B", "B", "Pd", "Pd", "B", "B", "Pd", "Pd", "Pd", "Pd", "Pd", "Pd", "Pd", "Pd", "Si", "Si", "Si", "Si", "Si", "Si", "C", "C", "C", "C", "C", "C", "Si", "Si", "Si", "Si", "Si", "Si", "C", "C", "C", "C", "C", "C", "Si", "Si", "Si", "Si", "Si", "Si", "C", "C", "C", "C", "C", "C", "Si", "Si", "Si", "Si", "Si", "Si", "C", "C", "C", "C", "C", "C", "Si", "Si", "Si", "Si", "Si", "Si", "C", "C", "C", "C", "C", "C", "Si", "Si", "Si", "Si", "Si", "Si", "C", "C", "C", "C", "C", "C", "Si", "Si", "Si", "Si", "Si", "Si", "C", "C", "C", "C", "C", "C", "Si", "Si", "Si", "Si", "Si", "Si", "C", "C", "C", "C", "C", "C", "Si", "Si", "Si", "Si", "Si", "Si", "Pd", "Pd", "Pd", "Pd", "Pd", "Pd", "Pd", "Pd", "Pd", "Pd", "B", "B", "B", "B", "Pd", "Pd", "Pd", "Pd", "Pd", "Pd", "Pd", "Pd", "Pd", "Pd", "Pd", "Pd", "Pd", "Pd", "B", "B", "B", "B", "Pd", "Pd", "Pd", "Pd", "Pd", "Pd", "Pd", "Pd", "B", "B", "Pd", "Pd", "B", "B", "Pd", "Pd", "Pd", "Pd", "Pd", "Pd", "Pd", "Pd", "Pd", "Pd"], "cartesian_positions_angstrom": [[0.165, 9.166, -14.462], [-2.747, 8.883, -14.462], [-2.854, 5.087, -14.336], [1.438, 2.98, -14.336], [-0.72, 5.121, -14.211], [2.535, 4.81, -14.211], [-0.995, 7.304, -14.352], [-0.325, 0.818, -14.352], [0.846, 5.382, -12.812], [-1.069, 3.373, -12.812], [0.044, 9.115, -12.384], [-2.851, 8.802, -12.384], [-1.711, 6.084, -12.083], [2.874, 3.471, -12.084], [0.056, 5.303, -10.478], [-1.531, 2.726, -10.478], [-1.539, 7.997, -10.42], [4.617, 2.661, -10.421], [1.53, 2.657, -10.351], [1.528, 7.989, -10.351], [0.013, 3.552, -9.764], [1.544, 6.227, -9.765], [-0.008, 8.877, -9.753], [-3.082, 8.874, -9.753], [3.09, 3.578, -9.758], [-1.508, 6.214, -9.758], [0.004, 3.553, -7.878], [1.54, 6.219, -7.878], [-0.003, 8.878, -7.858], [3.077, 3.565, -7.874], [-3.078, 8.878, -7.858], [-1.526, 6.21, -7.874], [-1.534, 4.439, -7.251], [1.539, 4.444, -7.251], [-3.071, 7.099, -7.254], [-1.539, 9.774, -7.254], [0.002, 7.104, -7.245], [0.002, 1.778, -7.246], [-1.538, 9.771, -5.352], [0.001, 1.778, -5.35], [0.001, 7.103, -5.35], [-3.073, 7.102, -5.352], [1.54, 4.442, -5.354], [-1.535, 4.44, -5.354], [-0.0, 8.88, -4.724], [1.54, 0.888, -4.724], [1.54, 6.217, -4.723], [-1.537, 6.215, -4.722], [3.077, 3.554, -4.722], [0.002, 3.553, -4.723], [0.0, 8.879, -2.832], [1.538, 0.888, -2.832], [1.538, 6.215, -2.832], [-1.538, 6.215, -2.832], [3.076, 3.552, -2.832], [0.0, 3.552, -2.832], [-3.076, 5.327, -2.209], [-1.538, 7.991, -2.209], [-1.538, 2.664, -2.209], [0.0, 5.327, -2.209], [0.0, 0.0, -2.209], [1.538, 2.664, -2.209], [-3.076, 5.327, -0.315], [-1.538, 7.991, -0.315], [-1.538, 2.664, -0.315], [0.0, 5.327, -0.315], [0.0, 0.0, -0.315], [1.538, 2.664, -0.315], [0.0, 8.879, 0.315], [1.538, 0.888, 0.315], [1.538, 6.215, 0.315], [-1.538, 6.215, 0.315], [3.076, 3.552, 0.315], [0.0, 3.552, 0.315], [0.0, 8.879, 2.203], [1.538, 0.888, 2.203], [1.538, 6.215, 2.203], [-1.538, 6.215, 2.203], [3.076, 3.552, 2.203], [0.0, 3.552, 2.203], [-1.538, 9.767, 2.826], [0.0, 1.776, 2.826], [0.0, 7.103, 2.826], [-3.076, 7.103, 2.826], [1.538, 4.44, 2.826], [-1.538, 4.44, 2.826], [-1.54, 9.765, 4.717], [-0.003, 1.774, 4.717], [0.002, 7.097, 4.722], [-3.076, 7.1, 4.724], [1.535, 4.44, 4.724], [-1.541, 4.444, 4.722], [-0.007, 8.869, 5.342], [1.538, 0.886, 5.348], [1.545, 6.215, 5.364], [-1.534, 6.221, 5.364], [3.074, 3.552, 5.348], [-0.012, 3.55, 5.342], [-0.014, 3.547, 7.226], [-0.01, 8.867, 7.226], [1.525, 0.886, 7.237], [3.068, 3.54, 7.237], [-1.527, 6.229, 7.265], [1.556, 6.216, 7.265], [-0.013, 10.634, 7.824], [1.514, 2.661, 7.824], [0.016, 5.326, 7.851], [-3.068, 5.34, 7.851], [-1.531, 2.642, 7.913], [-1.552, 8.006, 7.913], [1.387, 3.01, 9.668], [-4.388, 7.685, 9.668], [0.281, 5.118, 9.711], [-3.116, 5.673, 9.711], [-1.853, 8.004, 9.834], [2.932, 5.046, 9.834], [1.593, 6.527, 11.095], [-1.239, 6.104, 11.095], [2.993, 2.052, 11.088], [0.2, 1.562, 11.087], [0.142, 8.453, 12.401], [-0.296, 3.884, 12.401], [2.427, 4.42, 12.5], [-2.645, 7.878, 12.501], [4.222, 2.791, 13.884], [1.455, 2.255, 13.884], [-0.689, 2.251, 13.879], [-3.026, 6.246, 13.885], [-1.468, 8.928, 13.88], [0.824, 4.905, 13.886], [1.902, 6.808, 13.917], [-0.839, 6.228, 13.917], [2.376, 4.498, 15.315], [0.058, 8.484, 15.3], [-0.309, 3.793, 15.3], [-2.603, 7.793, 15.315], [2.894, 2.137, 16.506], [0.582, 6.128, 16.506], [0.226, 1.43, 16.506], [-2.087, 5.424, 16.506], [1.111, 3.691, 17.918], [-1.196, 7.686, 17.922], [-1.626, 3.104, 17.922], [-3.932, 7.099, 17.918], [3.299, 3.684, 17.932], [0.992, 7.677, 17.927], [1.769, 1.007, 17.931], [-0.54, 5.003, 17.926], [0.216, 1.423, 19.351], [-2.082, 5.422, 19.344], [2.884, 2.13, 19.351], [0.584, 6.131, 19.344], [2.356, 4.491, 20.538], [0.061, 8.49, 20.549], [-0.301, 3.789, 20.549], [-2.617, 7.776, 20.538], [-0.716, 2.224, 21.94], [-3.035, 6.244, 21.991], [4.205, 2.809, 21.976], [1.903, 6.802, 21.938], [0.82, 4.895, 21.992], [-1.501, 8.912, 21.94], [1.465, 2.227, 21.976], [-0.842, 6.228, 21.937], [2.407, 4.428, 23.385], [0.02, 8.512, 23.402], [-0.301, 3.742, 23.403], [-2.645, 7.851, 23.385], [2.868, 2.116, 24.761], [0.65, 6.107, 24.452], [0.197, 1.414, 24.761], [-2.07, 5.49, 24.452]]}}], "notes_on_the_results": {"notes": ["the search could add or remove atoms at the chemical potentials given, as if from a reservoir, and the interface energy includes what that gained; had the two crystals been their only source, with pure elements left over, the same cells would give 1.73 J/m², or less if those elements reacted in turn"]}, "run_times": ["structure search with the learned potential PET-MAD, 2 runs (156 to 172 atoms): 835 to 1,064 s each on 16 vCPUs (AMD EPYC).", "r²SCAN relaxation in our DFT code, 2 runs (156 to 172 atoms): 448 to 456 s each on 16 vCPUs (AMD EPYC).", "r²SCAN single point in our DFT code (156 atoms): 1,111 s on 16 vCPUs (Intel Xeon).", "r²SCAN single point in our DFT code (172 atoms): 466 s on 16 vCPUs (Intel Xeon)."]}